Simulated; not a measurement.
{"formula": "Mo3Rh5", "space_group": "Amm2", "property": "electric field gradients and quadrupole couplings", "method": {"name": "r²SCAN", "program": "dft", "known_error": "In our tests on 74 crystals, 83 quadrupole couplings of various elements lay typically 10% from the measured ones, and within 25% four times in five, though small ones can be far off."}, "notes": ["The gradients are for atoms at rest. Vzz is the tensor's principal value of largest size. A coupling is the size of eQVzz/h, for the isotope's tabulated quadrupole moment Q (Stone, IAEA, INDC(NDS)-0833, 2021). A site's number counts its element's sites in the structure's order."], "caution": "Some of these results are doubtful; see the notes after them.", "structure": {"cell": {"a": 4.371, "b": 5.453, "c": 9.56}, "sites": [["Mo", "2a", 0, 0, 0], ["Mo", "2a", 0, 0, 0.4949], ["Mo", "2b", 0.5, 0, 0.6653], ["Rh", "2b", 0.5, 0, 0.1641], ["Rh", "4d", 0, 0.2483, 0.2447], ["Rh", "4e", 0.5, 0.2477, 0.9132]], "relaxed_in": "r²SCAN", "starting_structure": "a calculated one, made by putting other elements into a structure from the Materials Project or the Crystallography Open Database and relaxing it with the learned potential PET-OMat"}, "values": {"sites": {"Mo1": {"Vzz_1e21_V_per_m2": 2.93, "asymmetry": 0.32, "Vzz_axis": "along c", "isotope": "95Mo", "quadrupole_coupling_size_MHz": 1.56, "highest_NQR_line_MHz": 0.459}, "Mo2": {"Vzz_1e21_V_per_m2": -5.26, "asymmetry": 0.04, "Vzz_axis": "along a", "isotope": "95Mo", "quadrupole_coupling_size_MHz": 2.8, "highest_NQR_line_MHz": 0.838}, "Mo3": {"Vzz_1e21_V_per_m2": -5.71, "asymmetry": 0.74, "Vzz_axis": "along a", "isotope": "95Mo", "quadrupole_coupling_size_MHz": 3.04, "highest_NQR_line_MHz": 0.839}, "Rh1": {"Vzz_1e21_V_per_m2": -2.52, "asymmetry": 0.35}, "Rh2": {"Vzz_1e21_V_per_m2": 2.41, "asymmetry": 0.64}, "Rh3": {"Vzz_1e21_V_per_m2": -2.2, "asymmetry": 0.84}}}, "ground_state": {"method": "r²SCAN", "program": "dft", "energy_above_hull_meV_per_atom": 23, "magnetic_order": "none"}, "notes_on_the_results": {"notes": ["By Löwdin's projections, Mo1's d orbitals hold 5.19 electrons, and dxy + dx²−y² − (dxz + dyz)/2 − dz² is +0.12, with z along the axis of Vzz; Mo2's d orbitals hold 5.23 electrons, and dxy + dx²−y² − (dxz + dyz)/2 − dz² is −0.04, with z along the axis of Vzz; Mo3's d orbitals hold 5.19 electrons, and dxy + dx²−y² − (dxz + dyz)/2 − dz² is −0.17, with z along the axis of Vzz. These counts move charge from anions to cations, so they compare only between sites with like neighbours, and to about 0.03 electron. A positive imbalance makes Vzz more positive, but uneven p orbitals, which aren't counted, often outweigh it.", "At Rh1, Rh2 and Rh3, a coarser mesh of k-points may change the gradient by up to a quarter, or by 0.04 × 10²¹ V/m² where it is small.", "Where the asymmetry is near 1, Vzz's sign and axis say little."]}, "run_times": {"this_property": ["r²SCAN single point with electric field gradients, 2 runs (8 atoms): 23 s (1,728 k-points) and 39 s (3,510 k-points) on 16 vCPUs (AMD EPYC).", "r²SCAN single point (8 atoms, 891 k-points): 63 s on 4 vCPUs (AMD EPYC).", "Together these used 21 vCPU-minutes."]}}